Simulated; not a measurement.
{"formula": "HfNbMo2", "space_group": "P4/mmm", "property": "electric field gradients and quadrupole couplings", "method": {"name": "r²SCAN", "program": "dft", "known_error": "In our tests on 74 crystals, 83 quadrupole couplings of various elements lay typically 10% from the measured ones, and within 25% four times in five, though small ones can be far off."}, "notes": ["The gradients are for atoms at rest. Vzz is the tensor's principal value of largest size. A coupling is the size of eQVzz/h, for the isotope's tabulated quadrupole moment Q (Stone, IAEA, INDC(NDS)-0833, 2021).", "Spin–orbit coupling is left out, which can move the gradients at and beside Hf. In our tests it moved some heavy elements' by next to nothing, and Bi's in Bi₂Se₃ by over half."], "caution": "Some of these results are doubtful; see the notes after them.", "values": {"sites": {"Hf": {"Vzz_1e21_V_per_m2": -0.56, "asymmetry": 0.0, "isotope": "177Hf", "quadrupole_coupling_size_MHz": 45.6, "highest_NQR_line_MHz": 9.78}, "Nb": {"Vzz_1e21_V_per_m2": 0.16, "asymmetry": 0.0, "Vzz_axis": "along c", "isotope": "93Nb", "quadrupole_coupling_size_MHz": 1.23, "highest_NQR_line_MHz": 0.206}, "Mo": {"Vzz_1e21_V_per_m2": 0.59, "asymmetry": 0.0, "isotope": "95Mo", "quadrupole_coupling_size_MHz": 0.315, "highest_NQR_line_MHz": 0.094}}}, "structure": {"cell": {"a": 3.244, "c": 6.612}, "sites": [["Hf", "1a", 0, 0, 0], ["Nb", "1b", 0, 0, 0.5], ["Mo", "2h", 0.5, 0.5, 0.2631]], "relaxed_in": "r²SCAN", "starting_structure": "a calculated one from the Alexandria database"}, "ground_state": {"method": "r²SCAN", "program": "dft", "energy_above_hull_meV_per_atom": 94, "magnetic_order": "none"}, "notes_on_the_results": {"notes": ["By Löwdin's projections, Nb's d orbitals hold 4.30 electrons, and dxy + dx²−y² − (dxz + dyz)/2 − dz² is 0.00, with z along the axis of Vzz. These counts move charge from anions to cations, so they compare only between sites with like neighbours, and to about 0.03 electron. A positive imbalance makes Vzz more positive, but uneven p orbitals, which aren't counted, often outweigh it.", "At Hf and Mo, a coarser mesh of k-points may change the gradient by up to a quarter, or by 0.04 × 10²¹ V/m² where it is small."]}, "run_times": {"this_property": ["r²SCAN single point with electric field gradients (4 atoms, 13,824 k-points): 14 s on 16 vCPUs (AMD EPYC).", "r²SCAN single point with electric field gradients (4 atoms, 5,776 k-points): 26 s on 4 vCPUs (AMD EPYC).", "r²SCAN single point (4 atoms, 2,800 k-points): 29 s on 4 vCPUs (AMD EPYC).", "Together these used 7.4 vCPU-minutes."]}}